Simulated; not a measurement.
{"formula": "NaBO2", "space_group": "R-3c", "property": "relaxed structure and ground state", "method": {"name": "HSEsol", "program": "dft", "in_general": "The crystal is relaxed with density functional theory in a plane-wave PAW code, using HSEsol, a hybrid of PBEsol with a quarter of exact exchange at short range, with spin. DFT starts from a learned potential's guess (PET-MAD or PET-OMat) where that lies near the starting structure, and from the starting structure too where the guess goes far. A few collinear magnetic orders are tried wherever a moment survives, and the relaxation keeps the starting symmetry unless such an order lowers it. All this is at 0 K, for perfectly ordered crystals, without zero-point energy, spin–orbit coupling, a Hubbard U or long-range dispersion forces. Here r²SCAN relaxes each crystal first and searches its magnetic orders. HSEsol then relaxes it again on a coarser k-mesh, and its energy is corrected to the usual mesh by the change that r²SCAN shows between the two. In HSE06, where we tested it, that leaves an error of about 2 meV per atom in an insulator, and up to 20 in a metal. Where both functionals give a crystal no moments and a gap of over 0.15 eV, and r²SCAN shows that the coarser mesh displaces its structure, that is corrected in the same way.", "caveats": ["HSEsol keeps HSE06's screening length, which HSE06's authors chose partly by its agreement with 13 solids' measured band gaps, and this crystal may have been among them."]}, "values": {"volume_Å3_per_atom": 10.64, "density_g_per_cm3": 2.57, "formation_energy_eV_per_atom": -2.378, "band_gap_eV": 5.94, "least_direct_gap_eV": 5.94, "magnetic_order": "none"}, "structure": {"cell": {"a": 11.821, "c": 6.332}, "sites": [["Na", "18e", 0.4374, 0, 0.25], ["B", "18e", 0.121, 0, 0.25], ["O", "18e", 0.2311, 0, 0.25], ["O", "18e", 0.8837, 0, 0.25]], "relaxed_in": "HSEsol", "starting_structure": "a calculated one from the Materials Project", "before_relaxation": {"space_group": "R-3c", "cell": {"a": 11.839, "c": 6.311}, "sites": [["Na", "18e", 0.4368, 0, 0.25], ["B", "18e", 0.1218, 0, 0.25], ["O", "18e", 0.2323, 0, 0.25], ["O", "18e", 0.8832, 0, 0.25]]}}, "notes_on_the_results": {"notes": ["Relaxed NaBO₂: space group R-3c, 24 atoms in the primitive cell, 10.64 Å³ per atom, 2.57 g/cm³", "Neighbours: Na has 7 O (3 at 2.44, 2 at 2.46 and 2 at 2.58 Å). B has 3 O (1 at 1.30 and 2 at 1.40 Å). O1 has 1 B at 1.30 Å and 5 Na (3 at 2.44 and 2 at 2.58 Å). O2 has 2 B at 1.40 Å (124° apart) and 2 Na at 2.46 Å. The shortest Na–B distance is 2.82 Å and Na–Na 3.00 Å.", "Formation energy: −2.378 eV per atom, from bcc Na (space group Im-3m), α-rhombohedral B (space group R-3m) and O₂ molecules.", "Magnetism: no moments.", "r²SCAN had relaxed the crystal to 10.74 Å³ per atom.", "Band gap (HSEsol): 5.94 eV, direct, at Γ. On this structure r²SCAN's gap is 4.94 eV, and direct."]}, "run_times": {"this_calculation": ["The learned potential PET-MAD, first guess at the structure, which DFT may not use (24 atoms): 12 s on 4 vCPUs (Intel Xeon).", "r²SCAN single point, 4 runs (24 atoms): from 4 s (3×3×3 k-mesh) to 33 s (175 k-points) on 4 vCPUs, summing to 62 s.", "r²SCAN relaxation (24 atoms, 54 k-points, 5 steps): 8 s on 4 vCPUs (AMD EPYC 9R45).", "HSEsol relaxation (24 atoms, 3×3×3 k-mesh, 4 steps): 57 s on 16 vCPUs (AMD EPYC).", "r²SCAN single point with band energies (24 atoms, 54 k-points, bands at 48 k-points): 4 s on 16 vCPUs (AMD EPYC).", "r²SCAN single point with band energies (24 atoms, 54 k-points, bands at 3 k-points): 5 s on 4 vCPUs (AMD EPYC).", "HSEsol single point (24 atoms, 3×3×3 k-mesh): 10 s on 16 vCPUs (AMD EPYC).", "Together these used 25 vCPU-minutes."]}}